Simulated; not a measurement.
{"formula": "BaAl2Si2O8", "space_group": "P2_1/c", "property": "Seebeck coefficient against doping and temperature", "of": {"carriers": "electrons"}, "method": {"name": "Boltzmann equation at a constant relaxation time, on r²SCAN's bands with spin–orbit coupling", "program": "The DFT code and BoltzTraP2 26.3.1", "known_error": "In our only tests with gaps over 1 eV in r²SCAN, on three oxides and TiCoSb, whose gaps reach 2.2 eV, it fell short of all 14 measured coefficients, typically by a third. Our checks add no k-points between the lines that a note describes, so a value can occasionally be off by several times what they show, above all where many bands cross near an edge, as in a supercell."}, "notes": ["Each mass is that of one parabolic band with as many electrons and the same conductivity or Seebeck coefficient.", "The values without an axis are for grains of all orientations side by side. In so low a symmetry the axes are the conductivity's principal ones, which are found anew at each doping and temperature.", "While one sign of carrier conducts, the coefficient depends on how the relaxation time changes with energy, and not on its length. The second set of values has scattering in proportion to the density of states, which in doped crystals missed measurements by more, nearly always falling short, and sometimes had the wrong sign.", "The highest power factor is sought among the dopings of 10¹⁷ to 10²¹ per cm³ that give the coefficient the carriers' own sign, and leave the Fermi level within 0.5 eV of the gap.", "Doping only moves the Fermi level in the static crystal's bands, which is crude at 10²¹ per cm³. Phonon drag and polarons are left out, and whether the crystal can be so doped or so heated isn't calculated.", "The remaining notes are on the crystal's structure and ground state.", "The gap in r²SCAN is typically 20 to 30% too narrow, by our tests."], "values": {"net_doping_per_cm3": [1e+18, 1e+19, 1e+20, 1e+21], "seebeck_coefficient_microvolt_per_K": {"300 K": [-398, -208, -66, null], "600 K": [-488, -293, -120, null], "900 K": [-542, -345, -162, null]}, "seebeck_coefficient_with_scattering_by_density_of_states_microvolt_per_K": {"300 K": [-354, -168, -43, null], "600 K": [-442, -248, -84, null], "900 K": [-493, -297, -120, null]}, "seebeck_coefficient_by_axis_microvolt_per_K": {"best conducting": {"300 K": [-398, -208, -66, null], "600 K": [-489, -293, -120, null], "900 K": [-542, -346, -163, null]}, "second": {"300 K": [null, null, -66, null], "600 K": [null, -293, -120, null], "900 K": [-542, -345, -162, null]}, "third": {"300 K": [null, -208, -65, null], "600 K": [-488, -292, -119, null], "900 K": [-541, -345, -162, null]}}, "conductivity_over_relaxation_time_1e18_per_ohm_m_s": {"300 K": [0.058, 0.58, 5.6, null], "600 K": [0.057, 0.57, 5.5, null], "900 K": [0.055, 0.55, 5.4, null]}, "conductivity_over_relaxation_time_by_axis_1e18_per_ohm_m_s": {"best conducting": {"300 K": [0.061, 0.6, 5.9, null], "600 K": [0.059, 0.59, 5.7, null], "900 K": [0.058, 0.58, 5.6, null]}, "second": {"300 K": [null, null, 5.5, null], "600 K": [null, 0.56, 5.4, null], "900 K": [0.055, 0.55, 5.3, null]}, "third": {"300 K": [null, 0.56, 5.4, null], "600 K": [0.055, 0.55, 5.3, null], "900 K": [0.054, 0.53, 5.2, null]}}, "fermi_level_above_the_conduction_band_bottom_eV": {"300 K": [-0.05, 0.02, 0.16, null], "600 K": [-0.16, -0.04, 0.14, null], "900 K": [-0.29, -0.11, 0.12, null]}, "conductivity_mass_in_electron_masses": {"300 K": [0.48, 0.49, 0.5, null], "600 K": [0.5, 0.5, 0.51, null], "900 K": [0.51, 0.51, 0.52, null]}, "seebeck_mass_in_electron_masses": {"300 K": [0.48, 0.48, 0.48, null], "600 K": [0.48, 0.48, 0.48, null], "900 K": [0.49, 0.49, 0.49, null]}, "highest_power_factor_over_relaxation_time_1e10_W_per_m_K2_s": {"300 K": 2.9, "600 K": 8.0, "900 K": 15}, "doping_at_that_power_factor_per_cm3": {"300 K": 3e+19, "600 K": 8e+19, "900 K": 2e+20}, "seebeck_coefficient_at_that_power_factor_microvolt_per_K": {"300 K": -131, "600 K": -134, "900 K": -129}, "gap_of_these_bands_eV": 5.57}, "structure": {"cell": {"a": 8.588, "b": 9.606, "c": 9.078, "beta": 90.17}, "sites": [["Ba", "4e", 0.249, 0.0887, 0.1028], ["Al", "4e", 0.0724, 0.6932, 0.0638], ["Al", "4e", 0.4306, 0.0785, 0.7246], ["Si", "4e", 0.0628, 0.0834, 0.7321], ["Si", "4e", 0.4409, 0.6988, 0.0684], ["O", "4e", 0.0039, 0.5727, 0.1945], ["O", "4e", 0.0456, 0.6364, 0.6315], ["O", "4e", 0.0502, 0.1849, 0.5905], ["O", "4e", 0.2408, 0.0885, 0.794], ["O", "4e", 0.265, 0.6646, 0.0199], ["O", "4e", 0.4404, 0.1846, 0.57], ["O", "4e", 0.4558, 0.6407, 0.6278], ["O", "4e", 0.4993, 0.5903, 0.1962]], "relaxed_in": "r²SCAN", "starting_structure": "a measured one from the Crystallography Open Database"}, "ground_state": {"method": "r²SCAN", "program": "dft", "energy_above_hull_meV_per_atom": 0, "magnetic_order": "none"}, "notes_on_the_results": {"notes": ["The bands have a gap of 5.57 eV, against a gap of 5.57 eV without spin–orbit coupling.", "Within 0.3 eV of their bottom, the conduction bands have minima at Γ (one valley).", "The sums count the calculated bands' states within 1.2 eV of the band edges, with BoltzTraP2's limit on the Fermi function's argument (fd._FD_XMAX) set to 60. For the second set, our script finds the mean squared velocity at each energy in bins of 0.005 meV, on up to eight randomly shifted k-meshes.", "BoltzTraP2 interpolated the bands from 338 k-points that symmetry leaves distinct, and misses further points near the edges by about 1 meV. The crystal's lattice planes lie up to 9.6 Å apart, so each k-point near a band edge was put on a line of 12 across the zone, at right angles to those planes. As a check, the sums were repeated with lines of half as many, and with a Fourier series that is smoother from one line to the next, each time with other random shifts. That changes the given tables of Seebeck coefficients and conductivities by 5% or less, with a coefficient's size taken as at least 86 μV/K and at most 500. Any that it changes by over 5%, or doesn't give, is null, as is an axis's coefficient wherever its conductivity is. So is any mass or power factor that rests on one, or itself changes by over 10%, or whose best doping isn't settled.", "A Seebeck coefficient is also null where the Fermi level would lie over 0.5 eV beyond the gap, which wasn't calculated."]}, "run_times": {"this_property": ["r²SCAN+SOC single point with band energies, 3 runs (52 atoms, 16 k-points): from 54 s (bands at 46 k-points) to 5.8 min (bands at 78 k-points) on 16 vCPUs, summing to 8.2 min.", "r²SCAN+SOC single point with band energies, 2 runs (52 atoms, 16 k-points, bands at 116 k-points): 3.3 to 4.0 min each on 16 vCPUs (Intel Xeon).", "BoltzTraP2, band interpolation and Boltzmann transport, 3 runs (52 atoms, 30 bands): from 20 s (247 irreducible k-points) to 33 s (338 irreducible k-points) on 4 vCPUs (AMD EPYC), summing to 77 s.", "BoltzTraP2, band interpolation and search for valleys (52 atoms, 30 bands, 112 irreducible k-points): 1 s on 4 vCPUs (AMD EPYC).", "Together these used 4.2 vCPU-hours."]}}